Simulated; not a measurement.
{"formula": "Bi3(TeO6)(BO3)", "space_group": "P6_3", "property": "relaxed structure and formation energy", "method": {"name": "r²SCAN", "program": "dft", "known_error": "On oxides and halides in our tests, it missed measured formation enthalpies by 0.07 eV per atom and volumes by 1% on average. Its competing phases and elements may have used one too. Put on one zero, their energies agreed within 0.13 meV per atom in nine of ten, but about one magnetic run in fifty ended in another state."}, "notes": ["A learned potential took the relaxation's first steps, and DFT finished it. No distortion of lower symmetry was looked for, except any that an order of spins or orbitals brings, so the crystal may be unstable against one.", "The values with spin–orbit coupling rest on a further run, with no atom moved. All the others leave it out. In our tests on four compounds of Pb, formation energies lay 0.12 eV per atom below measured enthalpies on average without the coupling, and 0.03 below with it.", "The hull is built from a list of measured and predicted phases of these elements, in the same method. Most of those were relaxed by a learned potential and then loosely by DFT, which in a few left the potential's cell as it was.", "Without spin–orbit coupling, which lowers free atoms of Tl, Pb, Bi and Po, the cohesive energy is too high.", "A label such as O1 counts that element's sites, in the structure's order.", "Our list of phases has no other structure of this formula, so none was compared.", "With spin–orbit coupling a gap in r²SCAN is usually too narrow, so it needn't be nearer the real one than the gap without."], "values": {"formation_energy_eV_per_atom": -1.553, "energy_above_hull_meV_per_atom": 0, "cohesive_energy_eV_per_atom": 4.47, "band_gap_eV": 3.33, "gap_is_direct": false, "least_direct_gap_eV": 3.43, "density_g_per_cm3": 7.67, "volume_Å3_per_atom": 14.05, "magnetic_order": "none", "formation_energy_with_spin_orbit_eV_per_atom": -1.439, "band_gap_with_spin_orbit_eV": 2.88, "least_direct_gap_with_spin_orbit_eV": 2.96, "dimensions_of_bonding": 3, "is_polar": true, "nearest_neighbours_Å": {"B–O": 1.37, "Te–O": 1.93, "Bi–O": 2.23}, "neighbours": {"Bi": "6 O at 2.23 to 2.50 Å", "B": "3 O at 1.37 Å", "Te": "6 O (3 at 1.93 and 3 at 1.95 Å) [TeO₆ octahedron, angles 83 to 97°]", "O1": "1 B at 1.37 Å and 2 Bi at 2.30 and 2.48 Å", "O2": "1 Te at 1.95 Å and 2 Bi at 2.29 and 2.49 Å", "O3": "1 Te at 1.93 Å and 2 Bi at 2.23 and 2.50 Å"}, "lowest_mixture_of_other_formulas": [{"formula": "Bi6Te2O15", "space_group": "Pnma", "share_of_atoms": 0.548, "formation_energy_eV_per_atom": -1.293}, {"formula": "BiB3O6", "space_group": "Pca2_1", "share_of_atoms": 0.238, "formation_energy_eV_per_atom": -2.307, "structure_is_from": "the Materials Project"}, {"formula": "Bi2TeO6", "space_group": "P2_1/c", "share_of_atoms": 0.214, "formation_energy_eV_per_atom": -1.263, "structure_is_from": "our own calculations"}], "energy_above_that_mixture_meV_per_atom": -25}, "measured": ["Measured at an unlisted temperature: a = 8.751 Å and c = 5.898 Å (Xia et al., Journal of the American Chemical Society, 2016; COD 4125285). The relaxed volume is 0.6% larger. In the measured cell, the relaxed fractional coordinates put every atom within 0.03 Å of its measured place.", "Measured: volume 13.97 Å³/atom (293 K, diffraction)."], "structure": {"cell": {"a": 8.798, "c": 5.87}, "sites": [["Bi", "6c", 0.0491, 0.3466, 0], ["B", "2a", 0, 0, 0.1851], ["Te", "2b", "1/3", "2/3", 0.5275], ["O", "6c", 0.079, 0.1799, 0.6798], ["O", "6c", 0.1249, 0.5842, 0.7161], ["O", "6c", 0.2141, 0.7538, 0.3395]], "relaxed_in": "r²SCAN", "before_relaxation": {"source": "a measured one from the Crystallography Open Database", "space_group": "P6_3", "cell": {"a": 8.751, "c": 5.898}, "sites": [["Bi", "6c", 0.0479, 0.3462, 0], ["B", "2a", 0, 0, 0.1819], ["Te", "2b", "1/3", "2/3", 0.5256], ["O", "6c", 0.0804, 0.1813, 0.6736], ["O", "6c", 0.126, 0.5853, 0.7111], ["O", "6c", 0.2135, 0.7536, 0.339]]}}, "notes_on_the_results": {"notes": ["Through its 6 O, Bi shares an edge with 1 Te, and corners with 6 Bi (Bi–O–Bi 118 to 131°), 2 B and 2 Te. Through its 3 O, B shares corners with 6 Bi. Through its 6 O, Te shares edges with 3 Bi, and corners with 6 Bi.", "The formation energy is relative to rhombohedral Bi, α-rhombohedral B, trigonal Te and O₂ molecules.", "The relaxed crystal is itself among the listed phases, and the Materials Project or the COD lists a sample in its space group.", "No moments survive from a start with parallel spins.", "The band gap is indirect, from a point near k = (0, 0, 0.16) to Γ. At their nearest, the two edges' k-points lie 0.17 Å⁻¹ apart. The least direct gap lies at a point near k = (0, 0, 0.1). Here k is in the reciprocal axes of the conventional cell.", "Without spin–orbit coupling, a wide gap in r²SCAN of an oxide of Bi is typically within about 10% of the measured edge of absorption."]}, "run_times": {"relaxation_and_ground_state": ["r²SCAN single point, 2 runs (28 atoms, 36 k-points): 19 s and 35 s (spin-polarised) on 4 vCPUs (AMD EPYC).", "r²SCAN single point (28 atoms, 175 k-points): 12 s on 16 vCPUs (AMD EPYC).", "r²SCAN relaxation (28 atoms, 36 k-points, 7 steps): 17 s on 16 vCPUs (AMD EPYC).", "r²SCAN single point with band energies (28 atoms, 36 k-points, bands at 53 k-points): 18 s on 16 vCPUs (AMD EPYC).", "r²SCAN single point with band energies (28 atoms, 36 k-points, bands at 10 k-points): 26 s on 4 vCPUs (AMD EPYC).", "r²SCAN+SOC single point with band energies, 2 runs (28 atoms, 36 k-points): 35 s (with a search for the band edges over many further k-points) and 41 s (bands at 12 k-points) on 16 vCPUs (AMD EPYC).", "Together these used 38 vCPU-minutes."]}}